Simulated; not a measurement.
{"formula": "GdPtBi", "space_group": "F-43m", "property": "Mössbauer parameters", "of": {"nucleus": "155Gd"}, "method": {"name": "r²SCAN+rVV10", "program": "dft", "known_error": "In our tests its isomer shifts missed 17 measured ones by 0.02 mm/s on average, of a range of 0.7."}, "notes": ["The parameters are for atoms at rest. Velocities are for the γ ray of 86.5 keV. The coupling is eQVzz, for the ground level's tabulated quadrupole moment Q of +1270 mb (Stone, IAEA, INDC(NDS)-0833, 2021).", "The isomer shift is against a source in SmPd₃, from the density at the nucleus by a straight line that is fitted to the measured shifts of 17 sites. Thirteen of those sites are in closely related silicides, and none is in an oxide. In our tests on three metals, Vzz was 0.4 to 1.6 times the measured one.", "Spin–orbit coupling is left out, which can move the gradients at and beside Gd, Pt and Bi. In our tests it moved some heavy elements' by next to nothing, and Bi's in Bi₂Se₃ by over half.", "The gradients are those of the magnetic state, whose order, uneven filling of the orbitals or slight distortion can give a site a gradient or an asymmetry that the structure's symmetry forbids."], "caution": "The crystal's structure or ground state is in some doubt; see the notes after the results.", "values": {"sites": {"Gd": {"isomer_shift_mm_per_s": 0.4, "quadrupole_coupling_mm_per_s": -0.02, "Vzz_1e21_V_per_m2": -0.041, "asymmetry": 0, "Vzz_axis": "along ⟨111⟩ (towards a neighbouring Pt)"}}}, "structure": {"cell": {"a": 6.711}, "sites": [["Gd", "4a", 0, 0, 0], ["Pt", "4c", 0.25, 0.25, 0.25], ["Bi", "4b", 0.5, 0.5, 0.5]], "relaxed_in": "r²SCAN+rVV10", "starting_structure": "a calculated one from the Materials Project"}, "ground_state": {"method": "r²SCAN+rVV10", "program": "dft", "energy_above_hull_meV_per_atom": 0, "magnetic_order": "antiferromagnetic"}, "notes_on_the_results": {"notes": ["No hyperfine field is given, since in our tests at Eu and Gd its contact part was 3 to 8 times the whole measured field.", "The structure's symmetry would allow no gradient at Gd, but the magnetic order, or a distortion too slight to be shown, breaks that symmetry.", "The remaining notes are on the crystal's structure and ground state.", "The ground state's bands, in r²SCAN+rVV10, touch or overlap only slightly, and that functional can close a real gap.", "r²SCAN+rVV10 can choose the wrong magnetic order in a metal."]}, "run_times": {"this_property": ["r²SCAN+rVV10 single point with electric field gradients, 2 runs (6 atoms, spin-polarised): 32 s (1,323 k-points) and 54 s (2,916 k-points) on 16 vCPUs (AMD EPYC)."]}}